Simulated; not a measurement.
{"formula": "Na3NpO4(OH)2·6H2O", "space_group": "C2/c", "property": "band gap", "method": {"name": "HSE06, without phonons or spin–orbit coupling, but for the values that name the coupling", "program": "dft", "known_error": "In our three tests on gaps that end in an empty f level, HSE06 without spin–orbit coupling lay 0 to 1.1 eV above the measured optical gap."}, "notes": ["The change that spin–orbit coupling makes to the gap is from HSE06 made self-consistent with it.", "Coordinates of k are in the reciprocal axes of the conventional cell."], "values": {"band_gap_eV": 3.69, "gap_type": "direct", "valence_top_at": "zone-boundary point k = (1, 0, 0)", "conduction_bottom_at": "zone-boundary point k = (1, 0, 0)", "least_direct_gap_eV": 3.69, "band_gap_with_spin_orbit_eV": 3.31, "least_direct_gap_with_spin_orbit_eV": 3.31}, "structure": {"cell": {"a": 12.942, "b": 8.737, "c": 10.919, "beta": 118.07}, "sites": [["Na", "4e", 0, 0.5818, 0.25], ["Na", "8f", 0.1286, 0.1599, 0.3843], ["Np", "4c", 0.25, 0.25, 0], ["O", "8f", 0.0622, 0.0438, 0.1682], ["O", "8f", 0.0962, 0.3795, 0.0048], ["O", "8f", 0.1329, 0.391, 0.272], ["O", "8f", 0.1551, 0.233, 0.8036], ["O", "8f", 0.1562, 0.3267, 0.5623], ["O", "8f", 0.1936, 0.0597, 0.0246], ["H", "8f", 0.0233, 0.333, 0.9903], ["H", "8f", 0.0832, 0.0598, 0.7065], ["H", "8f", 0.0996, 0.0546, 0.1092], ["H", "8f", 0.1349, 0.3827, 0.1833], ["H", "8f", 0.1311, 0.4354, 0.5436], ["H", "8f", 0.1672, 0.3019, 0.6552], ["H", "8f", 0.2035, 0.4463, 0.3361]], "relaxed_in": "r²SCAN+rVV10", "starting_structure": "a calculated one from the Materials Project"}, "ground_state": {"method": "r²SCAN+rVV10", "program": "dft", "energy_above_hull_meV_per_atom": 2, "band_gap_eV": 1.81, "band_gap_with_spin_orbit_eV": 1.5, "magnetic_order": "none"}, "notes_on_the_results": {"notes": ["The conduction bands are as low at Γ, to within 0.01 eV."]}, "run_times": {"this_property": ["HSE06 single point with band energies, 2 runs (60 atoms): 2.0 min (9 k-points, bands at 1 k-point) and 5.0 min (18 k-points, bands at 4 k-points) on 16 vCPUs (AMD EPYC).", "HSE06+SOC single point with band energies (60 atoms, 9 k-points, bands at 1 k-point): 7.9 min on 32 vCPUs (AMD EPYC).", "Together these used 6.1 vCPU-hours."]}}